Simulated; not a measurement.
{"formula": "Y3Mn2N6", "space_group": "I4/mmm", "property": "relaxed structure and formation energy", "method": {"name": "r²SCAN", "program": "dft", "known_error": "On magnetic metals in our tests, it missed measured formation enthalpies by 0.08 eV per atom and volumes by 2% on average. Its competing phases and elements may have used any of our builds. Put on one zero, their energies agreed within 0.13 meV per atom in nine of ten, but about one magnetic run in fifty ended in another state."}, "notes": ["A learned potential took the relaxation's first steps, and DFT finished it. No distortion of lower symmetry was looked for, except any that an order of spins or orbitals brings, so the crystal may be unstable against one.", "The hull is built from a list of measured and predicted phases of these elements, in the same method. Most of those were relaxed by a learned potential and then loosely by DFT, which in a few left the potential's cell as it was.", "In our tests the cohesive energies of 22 transition metals missed by 0.4 eV per atom on average, and a compound carries its elements' errors in proportion.", "The states at the Fermi level are averaged over about 0.1 eV.", "A label such as Y1 counts that element's sites, in the structure's order.", "Our list of phases has no other structure of this formula, so none was compared.", "r²SCAN can give a metal moments that are too large, or that the real one lacks, and can choose the wrong order."], "values": {"formation_energy_eV_per_atom": -1.18, "energy_above_hull_meV_per_atom": 104, "cohesive_energy_eV_per_atom": 5.5, "band_gap_eV": 0.0, "states_at_fermi_level_per_eV_per_atom": 0.25, "unenhanced_sommerfeld_coefficient_mJ_per_K2_per_mol_of_atoms": 0.58, "density_g_per_cm3": 5.79, "volume_Å3_per_atom": 12.0, "magnetic_order": "antiferromagnetic", "kind_of_order_is_decided_in_this_method": true, "net_moment_μB_per_formula_unit": 0.0, "dimensions_of_bonding": 3, "is_polar": false, "nearest_neighbours_Å": {"Mn–N": 1.78, "Y–N": 2.31}, "neighbours": {"Y1": "8 N at 2.46 Å, 8 Mn at 3.30 Å and 2 Y at 3.38 Å [YN₈ cube]", "Y2": "9 N (1 at 2.31, 4 at 2.58 and 4 at 2.67 Å), 4 Mn at 2.99 Å and 1 Y at 3.38 Å", "Mn": "5 N (1 at 1.78 and 4 at 1.91 Å) and 8 Y (4 at 2.99 and 4 at 3.30 Å)", "N1": "1 Mn at 1.78 Å and 5 Y (1 at 2.31 and 4 at 2.67 Å)", "N2": "2 Mn at 1.91 Å (157° apart) and 4 Y (2 at 2.46 and 2 at 2.58 Å)"}, "shortest_distances_of_other_pairs_Å": {"Mn–Mn": 3.74}, "lowest_mixture_of_other_formulas": [{"formula": "YN", "space_group": "Fm-3m", "share_of_atoms": 0.545, "formation_energy_eV_per_atom": -1.959, "structure_is_from": "the Materials Project"}, {"formula": "MnN", "space_group": "Fm-3m", "share_of_atoms": 0.364, "formation_energy_eV_per_atom": -0.587, "structure_is_from": "the Materials Project"}, {"formula": "N2", "space_group": "Pa-3", "share_of_atoms": 0.091, "formation_energy_eV_per_atom": -0.016, "structure_is_from": "the Materials Project"}], "energy_above_that_mixture_meV_per_atom": 104}, "structure": {"cell": {"a": 3.737, "c": 18.9}, "sites": [["Y", "2a", 0, 0, 0], ["Y", "4e", 0, 0, 0.1788], ["Mn", "4e", 0, 0, 0.3951], ["N", "4e", 0, 0, 0.3009], ["N", "8g", 0, 0.5, 0.0845]], "relaxed_in": "r²SCAN", "before_relaxation": {"source": "a calculated one from the Alexandria database", "space_group": "I4/mmm", "cell": {"a": 3.752, "c": 18.977}, "sites": [["Y", "2a", 0, 0, 0], ["Y", "4e", 0, 0, 0.1787], ["Mn", "4e", 0, 0, 0.3962], ["N", "4e", 0, 0, 0.3011], ["N", "8g", 0, 0.5, 0.0845]]}}, "notes_on_the_results": {"notes": ["Through its 8 N, Y1 shares faces with 2 Y, edges with 4 Y and 8 Mn, and corners with 8 Y. Through its 9 N, Y2 shares faces with 5 Y and 4 Mn, edges with 4 Y, and corners with 8 Y and 1 Mn. Through its 5 N, Mn shares faces with 4 Y, edges with 4 Y, and corners with 1 Y and 4 Mn (Mn–N–Mn 157°).", "The formation energy is relative to hcp Y (ferromagnetic in r²SCAN, unlike the real metal; the moments lower that metal by about 40 meV per Y atom), antiferromagnetic δ-Mn (lower in r²SCAN than its usual form) and N₂ molecules.", "Its electrons could fill whole bands, but these overlap the next by at least 1.24 eV."]}, "run_times": {"relaxation_and_ground_state": ["The learned potential PET-OMat, first guess at the structure, which DFT may not use (11 atoms): 14 s on 4 vCPUs (AMD EPYC).", "r²SCAN single point, 7 runs (11 atoms): from 10 s (72 k-points, spin-polarised) to 19 s (288 k-points, spin-polarised, light settings) on 4 vCPUs (AMD EPYC), summing to 1.7 min.", "r²SCAN single point, 11 runs (spin-polarised): from 9 s (11 atoms, 675 k-points) to 24 s (22 atoms, 288 k-points, light settings) on 16 vCPUs (AMD EPYC), summing to 2.9 min.", "r²SCAN relaxation, 3 runs (spin-polarised): from 15 s (11 atoms, 288 k-points, 6 steps) to 22 s (22 atoms, 144 k-points, 6 steps) on 16 vCPUs (AMD EPYC), summing to 54 s.", "r²SCAN single point with band energies (11 atoms, 675 k-points, bands at 157 k-points, spin-polarised): 20 s on 16 vCPUs (AMD EPYC).", "Together these used 73 vCPU-minutes."]}}